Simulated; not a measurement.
{"formula": "La3Zn8", "space_group": "Immm", "property": "orbital make-up of the electronic states", "method": {"name": "r²SCAN, with Löwdin's projections of the states", "program": "our DFT code", "known_error": "In our tests on 61 crystals, our DFT code and VASP agreed within 0.05 eV on a centre and 1 point on a share nine times in ten, but another choice of orbitals often changes a share by 10 to 60% of itself, and typically moves a centre by 0.1 eV, or by 0.3 for an early metal's d and 0.7 for a metal's p."}, "notes": ["Our DFT code projects the states on free atoms' orbitals, made orthogonal by Löwdin's method, and our own script averages over energy, so counts and shares are approximate.", "A shell's centre is the mean energy of the middle 80% of its filled states, over all its element's atoms, and its marks are the means around their 10% and 90% points. Its count includes its share of the bonds, so a formally empty shell has one too.", "In our tests against measurement (in arXiv:1505.05245 and arXiv:2007.11150), r²SCAN put the d states of Zn and Cd 1.6 to 3.2 eV too high.", "Energies are from the Fermi level, and states are counted down to −12 eV, or −17 for La 5d and Zn 3d. A shell may have gaps between its marks, so its centre is a mean and needn't be a level. Weight in a distant band can pull a mark far out, and the centre too.", "Densities of states are of both spins, and are converged to about 5%, except beside narrow peaks and in dips. Those at the Fermi level are averaged over about 0.1 eV, so beside a steep edge they take in its tail.", "The rest of the states lies in shells that aren't named, such as most elements' outer s, or in no orbital, as between the atoms. Most metals' empty p shells aren't projected on, so their neighbours' counts and shares take in part of that weight.", "The d shell of La is wide enough to take in part of the neighbours' states, so its weight in the filled states and at the Fermi level can be too high.", "The f shell of La is empty in the free atom, so its count is mixed in from other states, and its weight in the filled states and at the Fermi level depends much on the projection."], "caution": "The crystal's structure or ground state is in some doubt; see the notes after the results.", "structure": {"cell": {"a": 4.194, "b": 4.397, "c": 25.897}, "sites": [["La", "2a", 0, 0, 0], ["La", "4j", 0.5, 0, 0.3482], ["Zn", "4i", 0, 0, 0.2508], ["Zn", "4i", 0, 0, 0.45], ["Zn", "4j", 0.5, 0, 0.0988], ["Zn", "4j", 0.5, 0, 0.1966]], "relaxed_in": "r²SCAN", "starting_structure": "a calculated one from the Alexandria database"}, "values": {"filled_shells": {"La 5d": {"electrons_per_atom": 2.7, "centre_eV": -1.7, "lower_mark_eV": -5.5, "upper_mark_eV": -0.2}, "La 4f": {"electrons_per_atom": 0.2, "centre_eV": -1.21, "lower_mark_eV": -4.8, "upper_mark_eV": -0.1}, "Zn 3d": {"electrons_per_atom": 10.0, "centre_eV": -7.25, "lower_mark_eV": -7.7, "upper_mark_eV": -6.8}}, "states_at_the_fermi_level_per_eV_per_atom": 0.76, "mean_states_per_eV_per_atom_in_ranges_from_the_fermi_level": {"−1.5 to 0 eV": 0.61, "−0.3 to 0 eV": 0.88, "0 to 0.3 eV": 0.73, "0 to 1.5 eV": 0.53}, "shares_at_the_fermi_level_percent": {"La 5d": 56, "La 4f": 5, "Zn 3d": 1, "the rest": 39}, "states_at_the_fermi_level_per_eV_per_atom_of_its_element": {"La 5d": 1.56, "La 4f": 0.13, "Zn 3d": 0.012}}, "ground_state": {"method": "r²SCAN", "program": "our DFT code", "energy_above_hull_meV_per_atom": 27, "magnetic_order": "ferromagnetic", "kind_of_order_is_decided_in_this_method": false}, "notes_on_the_results": {"notes": ["Within 1.5 eV of the Fermi level the density of states, per eV and atom and averaged over about 0.1 eV, is highest (0.93) at −0.20 eV. It stays above half of that from −0.97 to +0.78 eV. Within 1.5 eV of the Fermi level it is lowest (0.23) at +1.45 eV.", "The remaining notes are on the crystal's structure and ground state.", "The magnetic order is undecided, since the lowest states are too close to rank with confidence. DFT often gives a metal weak moments that the real one lacks, so this one's may not be real."]}, "run_times": {"this_property": ["Our DFT code, r²SCAN single point with density of states (11 atoms, 9×9×9 k-mesh, 16×16×16 k-mesh for the density of states, spin-polarised): 2.6 min on 16 vCPUs (AMD EPYC)."]}}